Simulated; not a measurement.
{"material": "amorphous Al₁O₁.₂₉N₀.₁₄ on Si₃Ge", "family": "amorphous insulators on silicon, germanium and other cubic channels", "design": {"channel": "Si3Ge", "host": "Al", "guest": "Al", "share": 0.1, "nitrogen": 0.1}, "what": "one periodic stack of amorphous Al₁O₁.₂₉N₀.₁₄ and Si₃Ge(001), with two interfaces", "formula": "Al58Ge24N10O88Si64", "method": "A stack is periodic, with two abrupt interfaces on Si₃Ge(001), and has no native oxide, interlayer, hydrogen or fixed charge. The insulator has just enough extra anions to take the electrons of the faces' cut bonds. The channel is an unstrained, ordered cell of eight atoms, and not a random alloy. The insulator was melted and quenched between the faces by the learned potential PET-MAD, with every mass set to 25 u, under restraints that keep the channel whole, its back bonds free of anions, the anions apart and the film unpolarised. Then r²SCAN relaxed it for up to about eight steps at one k-point, with the channel's inner planes held, and lined up the two sides by the potentials at their atoms. The insulator's edges are medians over 6 cells of the glass alone, which PET-MAD quenched and r²SCAN relaxed. They are from PBE0 with 1/ε∞ of exact exchange, in one snapshot of PET-MAD's zero-point and 300 K vibrations. The channel's edges are HSE06's at r²SCAN's lattice, with the valence edge raised as spin–orbit coupling raises r²SCAN's. The code is our DFT code, but for the channel's lattice and spin–orbit shift and the glass's ε∞, which are VASP's.", "check_against_measurements": {"summary": "This method failed its check, against internal photoemission from one group on 12 channels and photoemission from seven groups on silicon. Between channels, a change in the insulator's conduction edge over the channel's valence edge was 0.68 eV off (root mean square), where 0.5 was allowed and predicting no change gives 0.70. A change of insulator was 0.69 eV off for electrons, against 0.64, and 0.87 for holes, against 0.92. Without silica, both were about twice as far off as predicting no change. Against internal photoemission, the conduction edges of insulators other than silica lay 0.5 eV too low on silicon, on average, and 0.5 eV too high on germanium. Barriers for holes were 0.7 eV too high on average, and Al₂O₃'s and HfO₂'s on silicon 0.9 to 2.3 eV too high. Nine of the alloy channels weren't compared, SiGe among them. The channel's gap, which the barrier for electrons subtracts, is unchecked, as are the density, the permittivity and the bonds.", "properties": {}}, "caveats": ["The potential feels no long-range field, and it sets where the ions near the interface end up, and so the interface's dipole. Melting eight pairs again in r²SCAN moved their mean barriers by up to 0.7 eV, and the standard errors leave that out.", "A stack has a gap if r²SCAN gives it over 0.3 eV at its one k-point. The others are averaged in, and the mean is unsound if they are the majority.", "By our own rule, a cell is partly crystallised if its cations' strongest Bragg peak is over half a perfect crystal's. Glassy ones have 0.15 to 0.4 of it, and some lie between.", "The hybrid's gaps of these glasses can miss those of real films by about 2 eV either way. Silica's is 9.9 eV against a measured 8.9 (Afanas'ev and Stesmans, 2000)."], "against_photoemission": "This very pair wasn't compared. In the check's Al₂O₃ on Si, the insulator's conduction edge over the channel's valence edge is 1.37 eV below the median of 4 series of measurements (whose values span 0.6 eV), and the barrier for holes is 1.87 eV above the median of 6 series of measurements (whose values span 1.0 eV). Nitrogen moves the valence edge, and this design may miss by another amount.", "this_stack": {"electron_barrier_ev": null, "hole_barrier_ev": null, "r2scan_gap_at_one_k_point_ev": 0.365}, "mean_of_all_stacks": {"electron_barrier_ev": null, "hole_barrier_ev": null, "percent_with_a_gap": 80.0}, "partly_crystallised": false, "strongest_bragg_peak_of_the_cations": 0.284, "mean_atom_of_the_channel_faces": {"bonds_to_insulator_anions": 1.875, "bonds_to_insulator_cations": 0.062, "bonds_along_the_face": 0.0, "share_with_under_four_bonds": 0.125}, "largest_force_left_ev_angstrom": 0.078, "quench_ps": 13.8, "structure_from_learned_potential": {"lattice_angstrom": [[10.99, 0.0, 0.0], [0.0, 10.99, 0.0], [0.0, 0.0, 30.514]], "sites_fractional": [["Si", 0.0313, 0.0289, 0.455], ["Si", 0.2443, 0.2317, 0.4485], ["Si", 0.9771, 0.4849, 0.4359], ["Si", 0.2959, 0.7756, 0.4599], ["Si", 0.4956, 0.9922, 0.4537], ["Si", 0.7748, 0.2776, 0.4494], ["Si", 0.5423, 0.5205, 0.4524], ["Si", 0.7319, 0.7446, 0.4541], ["Ge", 0.1347, 0.3735, 0.4039], ["Si", 0.3876, 0.1276, 0.4058], ["Ge", 0.1328, 0.8699, 0.4137], ["Si", 0.389, 0.6298, 0.4113], ["Ge", 0.6296, 0.3755, 0.4043], ["Si", 0.8852, 0.1292, 0.4085], ["Ge", 0.6265, 0.8796, 0.4064], ["Si", 0.8755, 0.6459, 0.4054], ["Si", 0.9999, 0.2498, 0.3595], ["Ge", 0.2531, 0.9998, 0.3625], ["Si", 0.0084, 0.7585, 0.3618], ["Ge", 0.2605, 0.5106, 0.362], ["Si", 0.5027, 0.2523, 0.3599], ["Ge", 0.7565, 0.0056, 0.3619], ["Si", 0.5023, 0.7511, 0.3612], ["Ge", 0.7551, 0.5062, 0.3596], ["Si", 0.1236, 0.1264, 0.3151], ["Si", 0.3764, 0.3736, 0.3151], ["Si", 0.1236, 0.6264, 0.3151], ["Si", 0.3764, 0.8736, 0.3151], ["Si", 0.6236, 0.1264, 0.3151], ["Si", 0.8764, 0.3736, 0.3151], ["Si", 0.6236, 0.6264, 0.3151], ["Si", 0.8764, 0.8736, 0.3151], ["Si", 0.9986, 0.0014, 0.2711], ["Si", 0.2514, 0.2486, 0.2711], ["Si", 0.9986, 0.5014, 0.2711], ["Si", 0.2514, 0.7486, 0.2711], ["Si", 0.4986, 0.0014, 0.2711], ["Si", 0.7514, 0.2486, 0.2711], ["Si", 0.4986, 0.5014, 0.2711], ["Si", 0.7514, 0.7486, 0.2711], ["Ge", 0.1236, 0.3736, 0.2261], ["Si", 0.3764, 0.1264, 0.2261], ["Ge", 0.1236, 0.8736, 0.2261], ["Si", 0.3764, 0.6264, 0.2261], ["Ge", 0.6236, 0.3736, 0.2261], ["Si", 0.8764, 0.1264, 0.2261], ["Ge", 0.6236, 0.8736, 0.2261], ["Si", 0.8764, 0.6264, 0.2261], ["Si", 0.9986, 0.2486, 0.1801], ["Ge", 0.2514, 0.0014, 0.1801], ["Si", 0.9986, 0.7486, 0.1801], ["Ge", 0.2514, 0.5014, 0.1801], ["Si", 0.4986, 0.2486, 0.1801], ["Ge", 0.7514, 0.0014, 0.1801], ["Si", 0.4986, 0.7486, 0.1801], ["Ge", 0.7514, 0.5014, 0.1801], ["Si", 0.1236, 0.1264, 0.1351], ["Si", 0.3764, 0.3736, 0.1351], ["Si", 0.1236, 0.6264, 0.1351], ["Si", 0.3764, 0.8736, 0.1351], ["Si", 0.6236, 0.1264, 0.1351], ["Si", 0.8764, 0.3736, 0.1351], ["Si", 0.6236, 0.6264, 0.1351], ["Si", 0.8764, 0.8736, 0.1351], ["Si", 0.0061, 0.9967, 0.0892], ["Si", 0.2501, 0.2508, 0.0873], ["Si", 0.0067, 0.4953, 0.0927], ["Si", 0.2492, 0.749, 0.0906], ["Si", 0.4991, 0.0002, 0.0887], ["Si", 0.7525, 0.2465, 0.0922], ["Si", 0.4985, 0.5021, 0.0921], ["Si", 0.7517, 0.7481, 0.0914], ["Ge", 0.1203, 0.3778, 0.0408], ["Si", 0.3772, 0.128, 0.0421], ["Ge", 0.1278, 0.8677, 0.0411], ["Si", 0.3767, 0.6263, 0.0476], ["Ge", 0.6153, 0.3659, 0.0495], ["Si", 0.8852, 0.1304, 0.0476], ["Ge", 0.6229, 0.8631, 0.0441], ["Si", 0.8942, 0.6319, 0.0524], ["Si", 0.9746, 0.2697, 0.9963], ["Ge", 0.2643, 0.9899, 0.9921], ["Si", 0.9942, 0.7409, 0.996], ["Ge", 0.2628, 0.5049, 0.9954], ["Si", 0.5239, 0.2303, 0.9975], ["Ge", 0.7422, 0.0151, 0.0062], ["Si", 0.4722, 0.7628, 0.9991], ["Ge", 0.7704, 0.4894, 0.0172], ["N", 0.002, 0.5218, 0.7224], ["Al", 0.1219, 0.408, 0.7441], ["Al", 0.3212, 0.6671, 0.5596], ["O", 0.7831, 0.5058, 0.6498], ["Al", 0.8625, 0.1947, 0.7133], ["Al", 0.8334, 0.8646, 0.9294], ["Al", 0.0225, 0.9852, 0.8588], ["O", 0.9632, 0.0687, 0.6951], ["Al", 0.7081, 0.9046, 0.7776], ["Al", 0.486, 0.0861, 0.5526], ["O", 0.2875, 0.7347, 0.6847], ["O", 0.8821, 0.8259, 0.982], ["O", 0.7162, 0.7633, 0.9117], ["O", 0.3328, 0.3779, 0.9724], ["O", 0.9912, 0.2866, 0.5217], ["O", 0.1847, 0.6381, 0.5912], ["O", 0.5242, 0.2751, 0.9458], ["N", 0.227, 0.0124, 0.7172], ["O", 0.8749, 0.3838, 0.9851], ["Al", 0.6595, 0.5392, 0.69], ["O", 0.5417, 0.6665, 0.8723], ["N", 0.9893, 0.0096, 0.5075], ["Al", 0.104, 0.2674, 0.6212], ["Al", 0.9346, 0.7642, 0.8302], ["O", 0.9713, 0.644, 0.6389], ["Al", 0.8206, 0.699, 0.6435], ["Al", 0.2368, 0.0138, 0.603], ["O", 0.1873, 0.99, 0.872], ["N", 0.096, 0.3872, 0.8047], ["Al", 0.5808, 0.1453, 0.7516], ["O", 0.9824, 0.1777, 0.5986], ["O", 0.5935, 0.0673, 0.8904], ["Al", 0.6386, 0.6176, 0.9223], ["O", 0.5052, 0.6835, 0.9538], ["O", 0.0402, 0.6677, 0.9541], ["O", 0.7809, 0.2504, 0.9187], ["O", 0.1869, 0.1294, 0.7991], ["O", 0.5714, 0.4452, 0.5948], ["O", 0.2937, 0.2844, 0.4938], ["Al", 0.2143, 0.8472, 0.84], ["O", 0.9266, 0.7013, 0.7743], ["Al", 0.39, 0.6492, 0.6547], ["O", 0.5462, 0.4184, 0.6851], ["Al", 0.9532, 0.475, 0.6658], ["O", 0.5222, 0.4516, 0.4974], ["O", 0.3348, 0.4699, 0.8238], ["O", 0.8711, 0.3985, 0.4561], ["O", 0.3869, 0.8918, 0.4627], ["O", 0.848, 0.8633, 0.6457], ["O", 0.7941, 0.3349, 0.5851], ["O", 0.7987, 0.9173, 0.7327], ["Al", 0.3554, 0.0925, 0.6864], ["O", 0.7231, 0.5378, 0.9646], ["O", 0.7345, 0.2962, 0.8156], ["Al", 0.0667, 0.7387, 0.606], ["O", 0.4387, 0.4969, 0.8984], ["O", 0.7531, 0.111, 0.6435], ["Al", 0.4549, 0.8049, 0.789], ["Al", 0.1147, 0.1218, 0.6995], ["O", 0.5091, 0.2945, 0.7607], ["O", 0.9313, 0.876, 0.8857], ["N", 0.9336, 0.1245, 0.8487], ["O", 0.8657, 0.5064, 0.8147], ["O", 0.349, 0.5096, 0.5578], ["O", 0.7768, 0.0054, 0.9473], ["Al", 0.2221, 0.4816, 0.6042], ["Al", 0.8697, 0.5536, 0.7597], ["O", 0.7416, 0.263, 0.5003], ["O", 0.5758, 0.8317, 0.7514], ["Al", 0.3023, 0.5636, 0.7781], ["O", 0.7063, 0.4937, 0.8917], ["O", 0.1795, 0.6569, 0.7743], ["O", 0.5298, 0.6506, 0.6837], ["Al", 0.7303, 0.4861, 0.5935], ["Al", 0.3039, 0.0371, 0.7729], ["O", 0.4461, 0.0696, 0.7356], ["N", 0.6633, 0.0605, 0.7962], ["O", 0.7658, 0.8108, 0.8231], ["Al", 0.8508, 0.3524, 0.5295], ["O", 0.2936, 0.4483, 0.7364], ["Al", 0.656, 0.3632, 0.768], ["Al", 0.6741, 0.1371, 0.9307], ["Al", 0.4738, 0.4083, 0.5482], ["Al", 0.2823, 0.2399, 0.5481], ["O", 0.2815, 0.7293, 0.5096], ["O", 0.0076, 0.6495, 0.8629], ["O", 0.3698, 0.9788, 0.5692], ["O", 0.4342, 0.6492, 0.7928], ["O", 0.0135, 0.2119, 0.9507], ["O", 0.4137, 0.7383, 0.6025], ["Al", 0.3827, 0.6471, 0.9123], ["O", 0.6058, 0.475, 0.8121], ["O", 0.0613, 0.866, 0.82], ["O", 0.3935, 0.0856, 0.8247], ["Al", 0.728, 0.9655, 0.6229], ["Al", 0.1297, 0.6346, 0.9061], ["Al", 0.0284, 0.1451, 0.542], ["O", 0.0522, 0.8187, 0.7057], ["O", 0.1451, 0.8807, 0.623], ["Al", 0.7424, 0.439, 0.8406], ["Al", 0.9079, 0.8916, 0.5328], ["N", 0.5638, 0.0325, 0.5009], ["O", 0.1467, 0.486, 0.8851], ["Al", 0.2025, 0.8675, 0.6837], ["O", 0.1206, 0.2382, 0.8686], ["O", 0.3989, 0.2502, 0.6742], ["Al", 0.4788, 0.5375, 0.8379], ["N", 0.7712, 0.8022, 0.5058], ["Al", 0.4666, 0.8953, 0.612], ["O", 0.3133, 0.8791, 0.7946], ["Al", 0.6154, 0.7853, 0.6974], ["Al", 0.5413, 0.0409, 0.8394], ["Al", 0.8061, 0.1538, 0.8095], ["O", 0.8994, 0.3037, 0.6709], ["O", 0.2027, 0.335, 0.5824], ["O", 0.1844, 0.1388, 0.6445], ["O", 0.9205, 0.1937, 0.7684], ["O", 0.9227, 0.3965, 0.8874], ["Al", 0.219, 0.3785, 0.851], ["O", 0.1418, 0.1291, 0.4585], ["Al", 0.9177, 0.9126, 0.6965], ["Al", 0.0581, 0.6842, 0.7398], ["O", 0.6394, 0.6306, 0.464], ["Al", 0.4696, 0.3664, 0.6346], ["O", 0.1838, 0.1126, 0.5578], ["O", 0.8019, 0.9646, 0.567], ["O", 0.7376, 0.6665, 0.5939], ["O", 0.7319, 0.4849, 0.7396], ["Al", 0.8229, 0.6738, 0.5453], ["N", 0.633, 0.1282, 0.991], ["O", 0.2611, 0.7289, 0.8795], ["O", 0.7085, 0.2267, 0.7302], ["Al", 0.0501, 0.2184, 0.8073], ["O", 0.5317, 0.8758, 0.8345], ["O", 0.362, 0.976, 0.6471], ["N", 0.4416, 0.2468, 0.5691], ["O", 0.12, 0.2678, 0.7184], ["Al", 0.4023, 0.3526, 0.9211], ["O", 0.7454, 0.6893, 0.695], ["O", 0.5986, 0.8818, 0.6522], ["Al", 0.9649, 0.2358, 0.8951], ["Al", 0.8431, 0.2253, 0.6227], ["O", 0.5895, 0.9777, 0.5823], ["O", 0.0867, 0.4246, 0.6376], ["Al", 0.6442, 0.7897, 0.8604], ["O", 0.333, 0.2742, 0.878], ["O", 0.9636, 0.758, 0.5588], ["Al", 0.6739, 0.9418, 0.5313], ["Al", 0.2563, 0.1363, 0.8553], ["O", 0.3512, 0.4908, 0.6416], ["O", 0.3815, 0.8694, 0.984], ["Al", 0.8016, 0.4077, 0.9284], ["Al", 0.4204, 0.359, 0.718], ["O", 0.8182, 0.5152, 0.5392], ["Al", 0.0078, 0.4885, 0.8468], ["O", 0.261, 0.6106, 0.9494]]}, "structure_after_r2scan": {"lattice_angstrom": [[10.99, 0.0, 0.0], [0.0, 10.99, 0.0], [0.0, 0.0, 30.514]], "sites_fractional": [["Si", 0.0193, 0.0268, 0.4542], ["Si", 0.232, 0.2289, 0.4478], ["Si", 0.9653, 0.4798, 0.43], ["Si", 0.2861, 0.7729, 0.4574], ["Si", 0.4847, 0.9901, 0.4523], ["Si", 0.7665, 0.2765, 0.4475], ["Si", 0.5309, 0.5184, 0.451], ["Si", 0.7203, 0.7421, 0.4533], ["Ge", 0.1298, 0.3726, 0.4026], ["Si", 0.3806, 0.1294, 0.4063], ["Ge", 0.1242, 0.869, 0.4135], ["Si", 0.3823, 0.6291, 0.4103], ["Ge", 0.621, 0.3751, 0.4035], ["Si", 0.878, 0.1278, 0.408], ["Ge", 0.6197, 0.88, 0.4059], ["Si", 0.8699, 0.6507, 0.4056], ["Si", 0.9958, 0.2464, 0.359], ["Ge", 0.2502, 0.9987, 0.3625], ["Si", 0.0057, 0.7568, 0.3609], ["Ge", 0.258, 0.5086, 0.3609], ["Si", 0.4984, 0.2492, 0.3592], ["Ge", 0.7534, 0.0034, 0.361], ["Si", 0.4993, 0.7488, 0.3605], ["Ge", 0.7527, 0.5039, 0.3597], ["Si", 0.1236, 0.1264, 0.3151], ["Si", 0.3764, 0.3736, 0.3151], ["Si", 0.1236, 0.6264, 0.3151], ["Si", 0.3764, 0.8736, 0.3151], ["Si", 0.6236, 0.1264, 0.3151], ["Si", 0.8764, 0.3736, 0.3151], ["Si", 0.6236, 0.6264, 0.3151], ["Si", 0.8764, 0.8736, 0.3151], ["Si", 0.9986, 0.0014, 0.2711], ["Si", 0.2514, 0.2486, 0.2711], ["Si", 0.9986, 0.5014, 0.2711], ["Si", 0.2514, 0.7486, 0.2711], ["Si", 0.4986, 0.0014, 0.2711], ["Si", 0.7514, 0.2486, 0.2711], ["Si", 0.4986, 0.5014, 0.2711], ["Si", 0.7514, 0.7486, 0.2711], ["Ge", 0.1236, 0.3736, 0.2261], ["Si", 0.3764, 0.1264, 0.2261], ["Ge", 0.1236, 0.8736, 0.2261], ["Si", 0.3764, 0.6264, 0.2261], ["Ge", 0.6236, 0.3736, 0.2261], ["Si", 0.8764, 0.1264, 0.2261], ["Ge", 0.6236, 0.8736, 0.2261], ["Si", 0.8764, 0.6264, 0.2261], ["Si", 0.9986, 0.2486, 0.1801], ["Ge", 0.2514, 0.0014, 0.1801], ["Si", 0.9986, 0.7486, 0.1801], ["Ge", 0.2514, 0.5014, 0.1801], ["Si", 0.4986, 0.2486, 0.1801], ["Ge", 0.7514, 0.0014, 0.1801], ["Si", 0.4986, 0.7486, 0.1801], ["Ge", 0.7514, 0.5014, 0.1801], ["Si", 0.1236, 0.1264, 0.1351], ["Si", 0.3764, 0.3736, 0.1351], ["Si", 0.1236, 0.6264, 0.1351], ["Si", 0.3764, 0.8736, 0.1351], ["Si", 0.6236, 0.1264, 0.1351], ["Si", 0.8764, 0.3736, 0.1351], ["Si", 0.6236, 0.6264, 0.1351], ["Si", 0.8764, 0.8736, 0.1351], ["Si", 0.0022, 0.9982, 0.0895], ["Si", 0.2458, 0.254, 0.0879], ["Si", 0.0058, 0.4941, 0.0927], ["Si", 0.25, 0.7466, 0.0904], ["Si", 0.5006, 0.997, 0.0887], ["Si", 0.7514, 0.2462, 0.0918], ["Si", 0.498, 0.5013, 0.0921], ["Si", 0.7503, 0.7486, 0.0913], ["Ge", 0.1131, 0.3757, 0.0395], ["Si", 0.3814, 0.1383, 0.0437], ["Ge", 0.1104, 0.8558, 0.0415], ["Si", 0.3724, 0.6192, 0.0466], ["Ge", 0.612, 0.3646, 0.0485], ["Si", 0.8796, 0.1268, 0.0462], ["Ge", 0.6222, 0.859, 0.0419], ["Si", 0.8874, 0.6256, 0.0525], ["Si", 0.9665, 0.2655, 0.9954], ["Ge", 0.2805, 0.9674, 0.0134], ["Si", 0.9794, 0.7265, 0.9941], ["Ge", 0.2524, 0.5024, 0.9943], ["Si", 0.5247, 0.2309, 0.9953], ["Ge", 0.7362, 0.0137, 0.0047], ["Si", 0.4687, 0.7539, 0.9994], ["Ge", 0.7655, 0.4862, 0.0157], ["N", 0.9826, 0.5158, 0.7214], ["Al", 0.1021, 0.4014, 0.7426], ["Al", 0.3006, 0.6609, 0.5576], ["O", 0.7624, 0.5018, 0.649], ["Al", 0.8448, 0.1901, 0.7132], ["Al", 0.8214, 0.8549, 0.9278], ["Al", 0.0062, 0.9785, 0.8572], ["O", 0.9439, 0.0645, 0.6936], ["Al", 0.6901, 0.8973, 0.7769], ["Al", 0.4681, 0.0809, 0.5515], ["O", 0.2649, 0.7286, 0.6821], ["O", 0.8742, 0.8189, 0.9802], ["O", 0.7029, 0.7554, 0.9105], ["O", 0.307, 0.371, 0.9694], ["O", 0.9721, 0.2832, 0.5202], ["O", 0.1634, 0.6328, 0.5888], ["O", 0.5113, 0.2819, 0.9456], ["N", 0.2084, 0.0058, 0.716], ["O", 0.8654, 0.3776, 0.9837], ["Al", 0.6388, 0.5331, 0.6896], ["O", 0.5269, 0.6584, 0.872], ["N", 0.9716, 0.0078, 0.5061], ["Al", 0.0832, 0.2633, 0.6223], ["Al", 0.9186, 0.7574, 0.8291], ["O", 0.95, 0.641, 0.6382], ["Al", 0.7994, 0.6951, 0.6433], ["Al", 0.2177, 0.009, 0.6022], ["O", 0.1706, 0.9824, 0.8704], ["N", 0.0777, 0.3804, 0.8032], ["Al", 0.5622, 0.138, 0.7511], ["O", 0.9611, 0.1764, 0.5978], ["O", 0.5791, 0.0613, 0.8894], ["Al", 0.6267, 0.6101, 0.9214], ["O", 0.4946, 0.6783, 0.953], ["O", 0.0271, 0.6553, 0.9524], ["O", 0.7725, 0.2418, 0.9174], ["O", 0.1707, 0.1245, 0.7973], ["O", 0.5497, 0.4416, 0.5933], ["O", 0.275, 0.282, 0.4938], ["Al", 0.1969, 0.8396, 0.8381], ["O", 0.9088, 0.6936, 0.7737], ["Al", 0.3684, 0.6428, 0.6531], ["O", 0.5256, 0.4124, 0.6837], ["Al", 0.9318, 0.4711, 0.6651], ["O", 0.5055, 0.4505, 0.496], ["O", 0.3176, 0.4595, 0.8216], ["O", 0.8615, 0.3976, 0.4516], ["O", 0.3756, 0.8903, 0.4604], ["O", 0.826, 0.8594, 0.6458], ["O", 0.7714, 0.3302, 0.585], ["O", 0.7848, 0.9148, 0.7339], ["Al", 0.3372, 0.0861, 0.6854], ["O", 0.7179, 0.535, 0.9631], ["O", 0.7167, 0.2893, 0.8145], ["Al", 0.0473, 0.7335, 0.6056], ["O", 0.4179, 0.4908, 0.8964], ["O", 0.7291, 0.1063, 0.6418], ["Al", 0.4374, 0.7975, 0.7889], ["Al", 0.0961, 0.1155, 0.6985], ["O", 0.4903, 0.2875, 0.7595], ["O", 0.9163, 0.8671, 0.8836], ["N", 0.9159, 0.1172, 0.8478], ["O", 0.847, 0.4995, 0.8147], ["O", 0.3268, 0.5031, 0.5555], ["O", 0.7697, 0.9974, 0.9454], ["Al", 0.1999, 0.4763, 0.6024], ["Al", 0.8512, 0.5461, 0.7594], ["O", 0.7283, 0.2647, 0.4979], ["O", 0.5568, 0.825, 0.7507], ["Al", 0.2834, 0.5563, 0.7771], ["O", 0.6868, 0.4811, 0.8914], ["O", 0.1623, 0.6515, 0.7726], ["O", 0.507, 0.6436, 0.6826], ["Al", 0.7086, 0.4827, 0.593], ["Al", 0.2869, 0.0296, 0.7714], ["O", 0.4279, 0.0634, 0.7344], ["N", 0.6448, 0.053, 0.7956], ["O", 0.748, 0.8029, 0.8221], ["Al", 0.8324, 0.3486, 0.5308], ["O", 0.2743, 0.442, 0.7349], ["Al", 0.6369, 0.3562, 0.767], ["Al", 0.6698, 0.1246, 0.9281], ["Al", 0.4536, 0.4036, 0.5463], ["Al", 0.2632, 0.2336, 0.5479], ["O", 0.2679, 0.7236, 0.5067], ["O", 0.9934, 0.6425, 0.8615], ["O", 0.3509, 0.9742, 0.5677], ["O", 0.4155, 0.642, 0.7925], ["O", 0.0046, 0.2065, 0.9498], ["O", 0.3934, 0.7318, 0.6007], ["Al", 0.3703, 0.6427, 0.9108], ["O", 0.5866, 0.4677, 0.8111], ["O", 0.0443, 0.8603, 0.8178], ["O", 0.3769, 0.0773, 0.8236], ["Al", 0.7067, 0.9598, 0.6225], ["Al", 0.1177, 0.6266, 0.9042], ["Al", 0.0089, 0.1427, 0.5418], ["O", 0.0316, 0.8128, 0.7048], ["O", 0.1252, 0.8755, 0.622], ["Al", 0.7222, 0.4317, 0.8396], ["Al", 0.8919, 0.8893, 0.5325], ["N", 0.5501, 0.0288, 0.5002], ["O", 0.1327, 0.4785, 0.8835], ["Al", 0.1812, 0.8616, 0.6828], ["O", 0.1041, 0.2303, 0.8668], ["O", 0.3781, 0.2441, 0.6728], ["Al", 0.4595, 0.5292, 0.8369], ["N", 0.7555, 0.7987, 0.5052], ["Al", 0.4462, 0.8892, 0.6107], ["O", 0.2962, 0.872, 0.793], ["Al", 0.5909, 0.7779, 0.6964], ["Al", 0.5241, 0.0332, 0.8389], ["Al", 0.7882, 0.1468, 0.8086], ["O", 0.8775, 0.2989, 0.6704], ["O", 0.1844, 0.3267, 0.583], ["O", 0.1629, 0.1311, 0.643], ["O", 0.9039, 0.188, 0.7679], ["O", 0.9102, 0.3905, 0.8869], ["Al", 0.2023, 0.3704, 0.8493], ["O", 0.1325, 0.1233, 0.4566], ["Al", 0.8984, 0.9085, 0.6961], ["Al", 0.0391, 0.6774, 0.7389], ["O", 0.6307, 0.6261, 0.4622], ["Al", 0.448, 0.3623, 0.6335], ["O", 0.1638, 0.1066, 0.5565], ["O", 0.7845, 0.9602, 0.5667], ["O", 0.7175, 0.6632, 0.5932], ["O", 0.7129, 0.4783, 0.7387], ["Al", 0.8055, 0.6703, 0.5454], ["N", 0.6242, 0.1221, 0.9872], ["O", 0.2466, 0.7223, 0.8777], ["O", 0.6902, 0.2194, 0.7298], ["Al", 0.0327, 0.212, 0.8073], ["O", 0.5139, 0.8679, 0.8346], ["O", 0.3435, 0.9719, 0.6454], ["N", 0.4237, 0.2417, 0.5674], ["O", 0.101, 0.2649, 0.714], ["Al", 0.384, 0.3471, 0.9198], ["O", 0.7221, 0.6845, 0.6942], ["O", 0.5771, 0.8752, 0.6513], ["Al", 0.9491, 0.2286, 0.8946], ["Al", 0.8212, 0.2205, 0.6226], ["O", 0.5707, 0.9695, 0.5811], ["O", 0.0614, 0.4225, 0.6347], ["Al", 0.628, 0.7821, 0.8597], ["O", 0.3165, 0.2655, 0.8771], ["O", 0.9463, 0.7543, 0.5582], ["Al", 0.6579, 0.9365, 0.5309], ["Al", 0.2402, 0.1289, 0.8536], ["O", 0.329, 0.4857, 0.6398], ["O", 0.3779, 0.866, 0.9844], ["Al", 0.7897, 0.4004, 0.9272], ["Al", 0.4008, 0.3515, 0.7171], ["O", 0.8003, 0.5113, 0.539], ["Al", 0.9914, 0.4815, 0.8459], ["O", 0.2497, 0.6097, 0.9486]]}, "definitions": "The barrier for holes is the channel's valence edge less the insulator's, and that for electrons is the insulator's conduction edge less the channel's. By our own rule, the glass's valence edge passes over one filled level for every 20 anions, which in oxides usually puts it 0.2 to 0.7 eV under the highest, and with nitrogen can put it further. Its conduction edge passes over up to as many empty levels that are spread over fewer than ten atoms.", "notes_on_the_results": {"why_null": "On silicon, melts by this potential put the conduction edges of Al₂O₃, AlN and ZrO₂ 0.9 to 1.7 eV below those from internal photoemission. Si₃Ge wasn't compared, but its faces are mostly silicon, so its barriers are left null too where the cations are mostly Al or mostly Zr."}, "run_times": ["r²SCAN and HSE06 on the channel's crystal in our DFT code (8 atoms): 120 s on 16 vCPUs (Intel Xeon).", "melt, quench and vibrations of the glass with PET-MAD, 6 runs (124 atoms): 1,336 to 3,092 s each on 4 vCPUs (AMD EPYC, Intel Xeon).", "r²SCAN relaxation of the glass in our DFT code, 6 runs (124 atoms): 96 to 401 s each on 16 vCPUs (AMD EPYC, Intel Xeon).", "levels of the glass in our DFT code, once with HSE06 and twice with dielectric-dependent PBE0, 6 runs (124 atoms): 102 to 258 s each on 16 vCPUs (AMD EPYC, Intel Xeon).", "melt and quench of the insulator on the channel with PET-MAD, 10 runs (244 atoms): 1,155 to 2,596 s each on 16 vCPUs (AMD EPYC).", "r²SCAN relaxation of the stack in our DFT code, 10 runs (244 atoms): 117 to 360 s each on 16 vCPUs (AMD EPYC, Intel Xeon)."]}